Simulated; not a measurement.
{"formula": "CaAu3AlSn", "space_group": "C2/c", "property": "Mössbauer parameters", "of": {"nucleus": "119Sn"}, "method": {"name": "r²SCAN", "program": "dft", "known_error": "In our tests its isomer shifts missed 27 measured ones by 0.12 mm/s on average, and its splittings were typically a quarter off, and too large for tin(II)."}, "notes": ["The parameters are for atoms at rest. Velocities are for the γ ray of 23.87 keV. The splitting has the sign of eQVzz, for the excited level's tabulated quadrupole moment Q of −132 mb (Stone, IAEA, INDC(NDS)-0833, 2021).", "The isomer shift is against CaSnO₃ or SnO₂, from the density at the nucleus by a straight line that is fitted to the measured shifts of 27 sites. How well it ranks similar crystals hasn't been tested.", "Spin–orbit coupling is left out, which can move the gradients at and beside Au and Sn. In our tests it moved some heavy elements' by next to nothing, and Bi's in Bi₂Se₃ by over half."], "values": {"sites": {"Sn": {"isomer_shift_mm_per_s": 2.28, "quadrupole_splitting_mm_per_s": -1.67, "Vzz_1e21_V_per_m2": 19.9, "asymmetry": 0.23, "Vzz_axis": "at 90° to its shortest bond (to Au)"}}}, "structure": {"cell": {"a": 6.49, "b": 14.207, "c": 5.967, "beta": 108.5}, "sites": [["Ca", "4e", 0, 0.2296, 0.25], ["Au", "4e", 0, 0.8047, 0.25], ["Au", "8f", 0.2137, 0.4257, 0.4223], ["Al", "4e", 0, 0.9864, 0.25], ["Sn", "4e", 0, 0.6119, 0.25]], "relaxed_in": "r²SCAN", "starting_structure": "a calculated one from the Alexandria database"}, "ground_state": {"method": "r²SCAN", "program": "dft", "energy_above_hull_meV_per_atom": 112, "magnetic_order": "none"}, "notes_on_the_results": {"notes": ["By Löwdin's projections, Sn's valence shell holds 1.65 s and 2.89 p electrons, of which the p orbital along the axis of Vzz holds 0.81 electrons, and the two across it 1.04 each on average. These counts move charge from anions to cations, so they compare only between sites with like neighbours, and to about 0.03 electron. In our tests such counts followed large changes of a gradient, but not always those of about 10%. In a few test crystals an s electron was worth about +3.6 mm/s of shift, and a p electron −0.4."]}, "run_times": {"this_property": ["r²SCAN single point with electric field gradients, 2 runs (12 atoms): 16 s (336 k-points) and 39 s (864 k-points) on 16 vCPUs (Intel Xeon).", "r²SCAN single point (12 atoms, 336 k-points): 23 s on 16 vCPUs (Intel Xeon).", "Together these used 21 vCPU-minutes."]}}